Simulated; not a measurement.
{"what": "The passage of one Ga atom through monolayer h-BN with a single B vacancy.", "series": ["Metals through monolayer h-BN with a single B vacancy (the metal changes)", "Ga through openings in monolayer h-BN (the opening changes)"], "method": "Plane-wave PAW DFT in our DFT code, with a smooth cutoff about 510 eV, Gaussian smearing of 0.01 eV, a dipole correction and a search for lower electronic states at each minimum and top. Structures, and every value that names no other method, are from r²SCAN+rVV10 on Γ alone, at its own lattice constant. The values of HSE06+rVV10, rev-vdW-DF2, RPBE are single points at those structures, and not their own minima or saddles. HSE06's rVV10 has our DFT code's own fitted damping. RPBE has no dispersion. The periodic cell is neutral, with one guest, and the sheet free-standing, with no substrate, metal film or field. Energies are static, with no zero-point or thermal terms, and with collinear spin and no spin–orbit coupling.", "search": "The learned potential PET-MAD-S 1.6 proposed the structures: it dropped the atom on up to ten spots of each face (or of one, where they're alike) and put it at 16 random places in the sheet, all within 2.3 Å of the defect's middle, and relaxed 3 ways through, of which 1 had its minima relaxed in DFT. The minima and tops given here were then relaxed in r²SCAN+rVV10, with every atom free and the cell fixed, the tops by a climbing elastic band. The atom was also dropped into the widest channel in r²SCAN+rVV10 itself. The path is the lowest over all those hops, which may be joined through copies by symmetry. Hops that looked far lower than the highest weren't climbed. No path was tried on which the atom stays behind in place of one of the sheet's, so a lower route may exist.", "lab_check": "The barriers are unchecked, as we found no measured one for a metal's passage through a known opening. Against related measurements, mostly on supported sheets or bulk crystals, r²SCAN+rVV10 missed two of our marks. Taking a top under the free atom's energy plus 0.3 eV as passable, it gave 4 of 5 reported outcomes (3 of them inferred with DFT's help), but not the only one that was blocked, Au at bilayer silica. For K on graphene it gave a binding 46% (0.46 eV) stronger, and a height just over 7% lower, than those on graphite, against marks of 25% and 7%. It met our marks on 6 bond lengths in graphene's holes (1.2% off on average; 4 are EXAFS fits of N-doped carbon powders) and on adatoms' sites and magnetism (5 of 6 right, but not Co's site).", "known_errors": "The search can miss a lower path or minimum. A second one, with other random starts and twice the effort, moved 5 of 58 random cases' barriers by over 0.1 eV: one down by 0.4 eV (53%), and four up by 8 to 14%. Another learned potential led DFT to a barrier over 0.1 eV lower in 2 of 27 (by 4 to 5%), and to such a deeper minimum in 1 of 28 (by 7% of its binding). Cells about twice as large moved 10 barriers by 0.05 eV on average (1.5% of their mean, but 45% of the smallest), and their binding energies by up to 7%, though the cases that depend most on the k-mesh weren't among them. In 4 cases VASP, on the same structures, differed by up to 0.02 eV in the barrier (at most 8%) and up to 0.13 eV in the binding energy (29% of that one).", "definitions": "A minimum counts if the guest has pulled none of the sheet's atoms from its place and lies within 3.1 Å of the defect's axis, or else only where no other was found. A landing is the lowest such one that an atom dropped from that side relaxed into, which can lie within the sheet, or at which the proposed paths stopped at over 0.5 Å from the middle on that side, if the way from there has the same top. A barrier is the path's top over that landing, so it leaves out the energy to get away again afterwards. The binding energy is the free atom's and the empty sheet's, less that of the deepest minimum that counts, which needn't lie on the path. A height is over the sheet's middle plane, as that lies about the atom. The solid metal is α-Ga.", "empty_sheet": {"cell": "N36B35", "unstrained_lattice_constant_A": 2.499, "faces_are_alike": true, "widest_straight_channel_radius_to_the_nuclei_A": 1.56, "buckling_A": 0.51, "cell_moment_muB": {"r²SCAN+rVV10": 1.0, "HSE06+rVV10": 1.0, "rev-vdW-DF2": 1.0, "RPBE": 1.0}, "highest_filled_and_lowest_empty_level_from_the_upper_vacuum_eV": {"r²SCAN+rVV10": [-6.07, -4.8], "HSE06+rVV10": [-6.62, -4.47]}, "about": "This is the lowest form that was found from starts near the plain cut. One whose atoms have hopped to other sites could be lower.", "largest_move_as_the_opening_relaxed_A": 0.3}, "free_atom_moment_muB": {"r²SCAN+rVV10": 1.0, "HSE06+rVV10": 1.0, "rev-vdW-DF2": 1.0, "RPBE": 1.0}, "outcome": "In r²SCAN+rVV10 the opening holds the atom 8.4 eV more tightly than the perfect sheet does, so getting away costs more than passing.", "energies": {"barrier_from_above_eV": {"r²SCAN+rVV10": 0.44, "HSE06+rVV10": 0.38, "rev-vdW-DF2": 0.57, "RPBE": 0.72}, "binding_energy_eV": {"r²SCAN+rVV10": 8.75, "HSE06+rVV10": 9.09, "rev-vdW-DF2": 8.38, "RPBE": 7.73}, "top_over_the_free_atom_eV": {"r²SCAN+rVV10": -8.3, "HSE06+rVV10": -8.7, "rev-vdW-DF2": -7.81, "RPBE": -7.01}, "deepest_minimum_over_the_solid_metal_eV": {"r²SCAN+rVV10": -5.71}, "top_over_the_solid_metal_eV": {"r²SCAN+rVV10": -5.27}, "deepest_minimum_over_an_adatom_on_the_perfect_sheet_eV": {"r²SCAN+rVV10": -8.42, "HSE06+rVV10": -8.78, "rev-vdW-DF2": -8.07, "RPBE": -7.81}, "top_over_an_adatom_on_the_perfect_sheet_eV": {"r²SCAN+rVV10": -7.98, "HSE06+rVV10": -8.4, "rev-vdW-DF2": -7.5, "RPBE": -7.09}}, "agreement": {"barrier_from_above": "The 4 functionals span 0.34 eV (77% of r²SCAN+rVV10's value), and agree on the sign.", "binding_energy": "The 4 functionals span 1.36 eV (16% of r²SCAN+rVV10's value), and agree on the sign.", "top_over_the_free_atom": "The 4 functionals span 1.69 eV (20% of r²SCAN+rVV10's value), and agree on the sign."}, "rates": {"about": "log₁₀ of the passages a second of an atom at the upper landing, by Arrhenius's law with an assumed, and not calculated, attempt frequency of 10¹³ per second. It leaves out getting away on the far side, and the atom's leaving by easier ways.", "at_100_C": {"r²SCAN+rVV10": 7.1, "HSE06+rVV10": 7.9, "rev-vdW-DF2": 5.3, "RPBE": 3.3, "spread_in_decades": 4.6}, "at_400_C": {"r²SCAN+rVV10": 9.7, "HSE06+rVV10": 10.2, "rev-vdW-DF2": 8.7, "RPBE": 7.6, "spread_in_decades": 2.5}}, "landing_from_above": {"height_A": 0.68, "nearest_neighbours_A": {"N": [1.77, 1.77, 1.77]}, "guest_hirshfeld_moment_muB": 0.0, "guest_bader_charge_e": 1.66, "largest_move_of_a_sheet_atom_A": 1.12, "cell_moment_muB": {"r²SCAN+rVV10": 0.0, "HSE06+rVV10": 0.0, "rev-vdW-DF2": 0.0, "RPBE": 0.0}, "highest_filled_and_lowest_empty_level_from_the_upper_vacuum_eV": {"r²SCAN+rVV10": [-5.89, -1.61], "HSE06+rVV10": [-6.43, -1.49]}}, "top_of_the_path": {"height_A": -0.01, "nearest_neighbours_A": {"N": [1.73, 1.75, 1.75]}, "guest_hirshfeld_moment_muB": 0.0, "guest_bader_charge_e": 1.67, "largest_move_of_a_sheet_atom_A": 0.39, "cell_moment_muB": {"r²SCAN+rVV10": 0.0, "HSE06+rVV10": 0.0, "rev-vdW-DF2": 0.0, "RPBE": 0.0}, "highest_filled_and_lowest_empty_level_from_the_upper_vacuum_eV": {"r²SCAN+rVV10": [-6.02, -0.92], "HSE06+rVV10": [-6.57, -1.09]}, "energy_of_bending_the_sheet_alone_eV": 0.74}, "path": {"about": "From above to below, in r²SCAN+rVV10. Energies count from the landing from above, and the images' include the smearing's entropy.", "steps": [{"minimum_eV": 0.0, "height_A": 0.68, "nearest_neighbours_A": {"N": [1.77, 1.77, 1.77]}}, {"hop": "climbed", "top_eV": 0.44, "images_height_A": [0.68, 0.54, -0.01, -0.54, -0.68], "images_eV": [0.0, 0.21, 0.44, 0.2, 0.0], "images_cell_moment_muB": [0, 0, 0, 0, 0]}, {"minimum_eV": 0.0, "height_A": -0.68, "nearest_neighbours_A": {"N": [1.77, 1.77, 1.77]}}], "crosses_this_far_from_the_axis_A": 0.1}, "structures": {"about": "Cartesian positions in Å, from r²SCAN+rVV10, of the guest and of 24 of the sheet's atoms about its way.", "cell": [[14.996, 0.0, 0.0], [-7.498, 12.987, 0.0], [0.0, 0.0, 14.0]], "empty": ["N 1.34 -0.78 0.00", "B -1.26 2.16 0.10", "N 0.02 1.59 0.26", "N -1.25 3.62 0.09", "B 1.22 -2.18 0.00", "N 2.50 -2.89 0.01", "B 2.50 0.03 0.00", "N 3.75 -0.72 -0.01", "B 1.28 2.18 0.10", "N 2.52 1.46 0.01", "B 0.00 4.34 0.08", "N 1.26 3.63 0.08", "B 3.74 -2.16 0.00", "B 3.76 2.18 0.00", "N -3.76 -0.73 -0.09", "B -3.75 -2.17 -0.08", "N -2.51 -2.91 -0.08", "B -2.50 0.01 -0.10", "N -1.37 -0.81 -0.26", "B -3.75 2.16 0.00", "N -2.50 1.44 0.00", "B 0.00 -4.35 0.00", "B -1.25 -2.20 -0.10", "N -0.01 -2.91 -0.02"], "landing_from_above": ["Ga -0.01 0.00 1.19", "N 1.50 -0.87 0.87", "B -1.27 2.26 0.46", "N 0.00 1.73 0.86", "N -1.27 3.65 0.08", "B 1.32 -2.23 0.48", "N 2.53 -2.92 0.11", "B 2.59 -0.03 0.48", "N 3.79 -0.73 0.11", "B 1.27 2.26 0.47", "N 2.51 1.45 0.41", "B 0.00 4.35 -0.01", "N 1.27 3.65 0.08", "B 3.77 -2.17 0.02", "B 3.74 2.16 0.12", "N -3.79 -0.73 0.06", "B -3.76 -2.17 -0.04", "N -2.52 -2.92 0.06", "B -2.59 -0.03 0.45", "N -1.51 -0.87 0.85", "B -3.74 2.16 0.11", "N -2.51 1.45 0.39", "B 0.00 -4.32 0.12", "B -1.32 -2.23 0.45", "N 0.00 -2.89 0.41"], "top_of_the_path": ["Ga -0.05 0.03 -0.01", "N 1.45 -0.84 0.00", "B -1.29 2.24 0.27", "N -0.04 1.65 0.63", "N -1.27 3.67 0.18", "B 1.31 -2.22 -0.20", "N 2.55 -2.94 -0.15", "B 2.58 -0.02 0.21", "N 3.82 -0.74 0.16", "B 1.26 2.23 0.47", "N 2.50 1.44 0.37", "B 0.00 4.36 0.23", "N 1.26 3.66 0.33", "B 3.78 -2.18 0.01", "B 3.75 2.16 0.28", "N -3.81 -0.73 -0.19", "B -3.78 -2.18 -0.23", "N -2.54 -2.93 -0.34", "B -2.59 -0.01 -0.28", "N -1.45 -0.79 -0.64", "B -3.75 2.17 0.00", "N -2.50 1.44 -0.01", "B 0.00 -4.33 -0.28", "B -1.30 -2.21 -0.48", "N 0.00 -2.88 -0.37"]}, "run_times": ["relaxation with r²SCAN+rVV10 in our DFT code (2 atoms): 4 s on 8 vCPUs (AMD EPYC).", "starting structures, relaxed by the learned potential PET-MAD-S 1.6 (71 atoms): 75 s on 4 vCPUs (AMD EPYC).", "r²SCAN+rVV10 relaxations in our DFT code, with searches for lower electronic states, 17 runs (71 to 72 atoms): 65 to 225 s each on 16 vCPUs (AMD EPYC).", "a search for resting places and paths, by the learned potential PET-MAD-S 1.6 (72 atoms): 435 s on 8 vCPUs (AMD EPYC).", "r²SCAN+rVV10 climbing elastic band in our DFT code, with a search for lower electronic states at its top, 2 runs (72 atoms): 183 to 244 s each on 16 vCPUs (AMD EPYC).", "single points in our DFT code, with searches for lower electronic states, by r²SCAN+rVV10, rev-vdW-DF2, RPBE, 4 runs (1 to 72 atoms): 73 to 297 s each on 16 vCPUs (AMD EPYC).", "HSE06+rVV10 single point in our DFT code, started from r²SCAN+rVV10's, with searches for lower electronic states, 4 runs (1 to 72 atoms): 16 to 30 s each on one H200.", "single points in our DFT code, with searches for lower electronic states, by r²SCAN+rVV10 (71 atoms): 46 s on 16 vCPUs (AMD EPYC).", "r²SCAN+rVV10 relaxation of the solid metal in our DFT code (4 atoms): 29 s on 8 vCPUs (Intel Xeon)."]}